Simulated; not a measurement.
{"formula": "Ag2NiRhO4", "space_group": "P2/m", "property": "relaxed structure and formation energy", "method": {"name": "r²SCAN+U (U = 2.4 eV on Ni)", "program": "dft", "known_error": "On oxides and halides with a U in our tests, it missed measured formation enthalpies by 0.03 eV per atom and volumes by 1% on average. Its competing phases and elements may have used any of our builds. Put on one zero, their energies agreed within 0.13 meV per atom in nine of ten, but about one magnetic run in fifty ended in another state."}, "notes": ["A learned potential took the relaxation's first steps, and DFT finished it. No distortion of lower symmetry was looked for, except any that an order of spins or orbitals brings, so the crystal may be unstable against one.", "The hull is built from a list of measured and predicted phases of these elements, in the same method. Most of those were relaxed by a learned potential and then loosely by DFT, which in a few left the potential's cell as it was.", "The energies of the metals with a U, and of O₂, F₂ and Cl₂, each have a shift that is fitted to measured formation enthalpies.", "The states at the Fermi level are averaged over about 0.1 eV.", "A label such as Ag1 counts that element's sites, in the structure's order.", "The formation energy is relative to fcc Ag, Ni's fitted energy, fcc Rh and O₂'s fitted energy.", "Our list of phases has no other structure of this formula, so none was compared.", "The calculation leaves out spin–orbit coupling, which is strong on Rh, and can change or remove the moments, and with them the order and any gap.", "r²SCAN+U can choose the wrong magnetic order, or give one to a crystal that really has none."], "caution": "Some of these results are doubtful; see the notes after them.", "structure": {"cell": {"a": 5.246, "b": 3.029, "c": 6.435, "beta": 106.02}, "sites": [["Ag", "1a", 0, 0, 0], ["Ag", "1e", 0.5, 0.5, 0], ["Ni", "1f", 0, 0.5, 0.5], ["Rh", "1g", 0.5, 0, 0.5], ["O", "2m", 0.1169, 0, 0.3392], ["O", "2n", 0.3977, 0.5, 0.6661]], "relaxed_in": "r²SCAN+U (U = 2.4 eV on Ni)", "before_relaxation": {"source": "a guess, made by putting other elements into another crystal's structure, and relaxing or resizing it with learned potentials", "space_group": "P2/m", "cell": {"a": 5.204, "b": 3.024, "c": 6.385, "beta": 105.78}, "sites": [["Ag", "1a", 0, 0, 0], ["Ag", "1e", 0.5, 0.5, 0], ["Ni", "1f", 0, 0.5, 0.5], ["Rh", "1g", 0.5, 0, 0.5], ["O", "2m", 0.1081, 0, 0.3404], ["O", "2n", 0.3872, 0.5, 0.6642]]}}, "values": {"formation_energy_eV_per_atom": -0.821, "energy_above_hull_meV_per_atom": 0, "band_gap_eV": 0.0, "states_at_fermi_level_per_eV_per_atom": 0.4, "unenhanced_sommerfeld_coefficient_mJ_per_K2_per_mol_of_atoms": 0.94, "density_g_per_cm3": 7.46, "volume_Å3_per_atom": 12.28, "magnetic_order": "ferrimagnetic", "kind_of_order_is_decided_in_this_method": true, "net_moment_μB_per_formula_unit": 1.0, "dimensions_of_bonding": 3, "is_polar": false, "nearest_neighbours_Å": {"Rh–O": 1.99, "Ni–O": 2.02, "Ag–O": 2.07}, "neighbours": {"Ag1": "2 O at 2.10 Å (180° apart) and 6 Ag at 3.03 Å", "Ag2": "2 O at 2.07 Å (180° apart) and 6 Ag at 3.03 Å", "Ni": "6 O (4 at 2.02 and 2 at 2.06 Å) [NiO₆ octahedron, angles 82 to 98°]", "Rh": "6 O (2 at 1.99 and 4 at 2.01 Å) [RhO₆ octahedron, angles 82 to 98°]", "O1": "1 Rh at 1.99 Å, 2 Ni at 2.02 Å and 1 Ag at 2.10 Å", "O2": "2 Rh at 2.01 Å, 1 Ni at 2.06 Å and 1 Ag at 2.07 Å"}, "shortest_distances_of_other_pairs_Å": {"Ni–Rh": 3.03, "Ni–Ni": 3.03, "Rh–Rh": 3.03, "Ag–Ni": 3.55, "Ag–Rh": 3.55}, "lowest_mixture_of_other_formulas": [{"formula": "Ag3Ni2RhO6", "space_group": "C2/m", "share_of_atoms": 0.75, "formation_energy_eV_per_atom": -0.813, "structure_is_by_analogy": true}, {"formula": "AgRhO2", "space_group": "R-3m", "share_of_atoms": 0.25, "formation_energy_eV_per_atom": -0.792, "structure_is_from": "the Materials Project"}], "energy_above_that_mixture_meV_per_atom": -13}, "notes_on_the_results": {"notes": ["Through its 6 O, Ni shares edges with 2 Ni and 4 Rh. Through its 6 O, Rh shares edges with 4 Ni and 2 Rh. That count leaves out Ag.", "The relaxed crystal is itself among the listed phases, one built by analogy with a form of Na₂NiRhO₄.", "Occupations of the d shells' natural orbitals, out of 1 for each spin, with U = 2.4 eV on Ni: Ni, majority 1.00 × 3, 0.99, 0.93 and minority 1.00 × 2, 0.99, 0.19, 0.16.", "The electrons with a U may settle in several states, and this is the lowest that a search found in this cell.", "The crystal comes out as a metal with its U, which suits insulators: a U favours moments, and an order of charges or orbitals that would open a gap can be missed."]}, "run_times": {"relaxation_and_ground_state": ["The learned potential PET-OMat, first guess at the structure, which DFT may not use (8 atoms): 9 s on 4 vCPUs (Intel Xeon).", "r²SCAN+U single point, 4 runs (8 atoms, spin-polarised): from 53 s (270 k-points, light settings) to 3.0 min (96 k-points) on 4 vCPUs (AMD EPYC), summing to 5.9 min.", "r²SCAN+U single point (16 atoms, 140 k-points, spin-polarised, light settings): 24 s on 16 vCPUs (AMD EPYC).", "r²SCAN+U search for the lowest filling of the orbitals, 2 runs (8 atoms, 30 k-points, spin-polarised, light settings): 12 to 21 s each on 4 vCPUs (AMD EPYC).", "r²SCAN+U single point, 14 runs (8 atoms): from 8 s (48 k-points, spin-polarised, light settings) to 26 s (360 k-points, spin-polarised, light settings) on 4 vCPUs (AMD EPYC), summing to 4.5 min.", "r²SCAN+U single point, 8 runs (spin-polarised): from 15 s (16 atoms, 144 k-points, light settings) to 1.9 min (32 atoms, 256 k-points) on 16 vCPUs (AMD EPYC), summing to 5.2 min.", "r²SCAN+U relaxation, 3 runs (spin-polarised): from 23 s (8 atoms, 360 k-points, 6 steps) to 2.2 min (32 atoms, 108 k-points, 7 steps) on 16 vCPUs (AMD EPYC), summing to 3.7 min.", "r²SCAN+U single point with band energies, 3 runs (8 atoms, 1,024 k-points, spin-polarised): from 14 s (bands at 64 k-points) to 30 s (bands at 600 k-points) on 16 vCPUs (AMD EPYC), summing to 64 s.", "Together these used 3.5 vCPU-hours."]}}